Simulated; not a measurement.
{"formula": "PdC6N2H18Cl2", "space_group": "C2/m", "property": "relaxed structure and formation energy", "method": {"name": "r²SCAN+rVV10", "program": "dft", "known_error": "On molecular and organic crystals with hydrogen in our tests, none with a Hubbard U, it put 14 formation energies 0.1 eV per atom below their measured enthalpies, and made volumes 5% too small, on average. Its competing phases and elements may have used any of our builds. Put on one zero, their energies agreed within 0.13 meV per atom in nine of ten, but about one magnetic run in fifty ended in another state."}, "notes": ["A learned potential took the relaxation's first steps, and DFT finished it. No distortion of lower symmetry was looked for, except any that an order of spins or orbitals brings, so the crystal may be unstable against one.", "The hull is built from a list of measured and predicted phases of these elements, in the same method. Most of those were relaxed by a learned potential and then loosely by DFT, which in a few left the potential's cell as it was.", "In our tests the cohesive energies of 22 transition metals missed by 0.4 eV per atom on average, and a compound carries its elements' errors in proportion.", "The formation energy leaves out zero-point energy, which matters with so much hydrogen, and in our tests those of compounds rich in N–H bonds lay 0.06 to 0.19 eV per atom below their measured enthalpies.", "The cohesive energy is relative to free atoms, and not to free molecules.", "An organic compound can lie far above the hull and still keep, since its bonds change only over high barriers.", "A label such as H1 counts that element's sites, in the structure's order.", "The formation energy is relative to N₂ molecules, H₂ molecules, fcc Pd (ferromagnetic in r²SCAN+rVV10, unlike the real metal; the moments lower that metal by about 10 meV per Pd atom), graphite and Cl₂ molecules.", "Our list of phases has no other structure of this formula, so none was compared.", "In a crystal of molecules, the gap in r²SCAN+rVV10 was typically 35 to 45% narrower than by G₀W₀ in our tests."], "structure": {"cell": {"a": 8.785, "b": 8.177, "c": 7.469, "beta": 92.6}, "sites": [["N", "4i", 0.1951, 0, 0.8613], ["H", "4i", 0.3711, 0, 0.2804], ["H", "8j", 0.0953, 0.1079, 0.6323], ["H", "8j", 0.1225, 0.3928, 0.4022], ["H", "8j", 0.2019, 0.1076, 0.3192], ["H", "8j", 0.2399, 0.4006, 0.1021], ["Pd", "2a", 0, 0, 0], ["C", "4i", 0.1645, 0, 0.6655], ["C", "4i", 0.2695, 0, 0.359], ["C", "4i", 0.3084, 0, 0.5596], ["Cl", "4g", 0, 0.2816, 0]], "relaxed_in": "r²SCAN+rVV10", "before_relaxation": {"source": "a measured one from the Crystallography Open Database", "space_group": "C2/m", "cell": {"a": 8.929, "b": 8.437, "c": 7.542, "beta": 92.65}, "sites": [["N", "4i", 0.1963, 0, 0.8671], ["H", "4i", 0.3616, 0, 0.3097], ["H", "8j", 0.107, 0.0929, 0.6406], ["H", "8j", 0.133, 0.407, 0.3998], ["H", "8j", 0.214, 0.0935, 0.341], ["H", "8j", 0.2495, 0.4137, 0.1016], ["Pd", "2a", 0, 0, 0], ["C", "4i", 0.1661, 0, 0.6733], ["C", "4i", 0.2705, 0, 0.3725], ["C", "4i", 0.3076, 0, 0.569], ["Cl", "4g", 0, 0.272, 0]]}}, "values": {"formation_energy_eV_per_atom": -0.313, "energy_above_hull_meV_per_atom": 90, "cohesive_energy_eV_per_atom": 3.93, "band_gap_eV": 2.53, "gap_is_direct": true, "least_direct_gap_eV": 2.53, "density_g_per_cm3": 1.83, "volume_Å3_per_atom": 9.24, "magnetic_order": "none", "dimensions_of_bonding": 0, "is_polar": false, "nearest_neighbours_Å": {"N–H": 1.02, "H–C": 1.09, "N–Pd": 2.04, "Pd–Cl": 2.3}, "neighbours": {"N": "2 H at 1.02 Å (105° apart), 1 C at 1.47 Å and 1 Pd at 2.04 Å (C–N–Pd 113°)", "H1, H2, H3 and H4": "1 C at 1.09 to 1.10 Å", "H5": "1 N at 1.02 Å, facing 1 Cl at 2.41 Å (N–H···Cl 151°)", "Pd": "2 N at 2.04 Å (180° apart) and 2 Cl at 2.30 Å [PdN₂Cl₂ square]", "C1": "2 H at 1.09 Å (108° apart), 1 N at 1.47 Å and 1 C at 1.52 Å (N–C–C 113°)", "C2": "3 H at 1.09 Å and 1 C at 1.52 Å", "C3": "2 H at 1.10 Å (106° apart) and 2 C at 1.52 Å (C–C–C 111°)", "Cl": "1 Pd at 2.30 Å"}, "lowest_mixture_of_other_formulas": [{"formula": "CH4", "space_group": "I-43m", "share_of_atoms": 0.431, "formation_energy_eV_per_atom": -0.258, "structure_is_from": "the Materials Project"}, {"formula": "NH4Cl", "space_group": "P-43m", "share_of_atoms": 0.414, "formation_energy_eV_per_atom": -0.706, "structure_is_from": "the Materials Project"}, {"formula": "C", "share_of_atoms": 0.121}, {"formula": "Pd", "share_of_atoms": 0.035}], "energy_above_that_mixture_meV_per_atom": 90}, "measured": ["Measured at an unlisted temperature: a = 8.929 Å, b = 8.437 Å, c = 7.542 Å and β = 92.65° (Clemente and Marzotto, Acta Crystallographica B, 2004; COD 2102537). The relaxed volume is 5.6% smaller. In the measured cell, the relaxed fractional coordinates put every atom but H within 0.11 Å of its measured place, and every H within 0.24 Å. A measured place of H is often rough, above all where it was found with X-rays, which hardly see H and put it too near the atom that it is bonded to.", "Measured: volume 9.79 Å³/atom (diffraction)."], "notes_on_the_results": {"notes": ["Its volume ends 6% smaller than in the measured structure from which it began. The calculation leaves out thermal and zero-point expansion.", "The strongest bonds, judged by their lengths, form separate PdC₆N₂H₁₈Cl₂ groups, and the shortest contact between those is H–Cl at 2.41 Å. Between atoms other than H it is N–Cl at 3.34 Å.", "No moments survive from a start with parallel spins.", "The band gap is direct, at the zone-boundary point k = (1, 0, −0.5). The valence bands are as high at the zone-boundary point k = (1, 0, 0), to within 0.01 eV. Here k is in the reciprocal axes of the conventional cell."]}, "run_times": {"relaxation_and_ground_state": ["The learned potential PET-MAD, first guess at the structure, which DFT may not use (29 atoms): 12 s on 4 vCPUs (Intel Xeon).", "r²SCAN+rVV10 single point (29 atoms, 32 k-points, spin-polarised): 5 s on 16 vCPUs (AMD EPYC).", "r²SCAN+rVV10 relaxation, 2 runs (29 atoms): 13 s (32 k-points, 10 steps) and 13 s (144 k-points, 2 steps) on 16 vCPUs.", "r²SCAN+rVV10 single point with band energies, 2 runs (29 atoms, 32 k-points): 6 s (bands at 86 k-points) and 6 s (bands at 36 k-points) on 16 vCPUs (AMD EPYC).", "Together these used 12 vCPU-minutes."]}}